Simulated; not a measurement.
{"series": "Core levels of the products of the adsorption of the methylaluminium chlorides on AlN(0001), with three F for every four top Al atoms", "what_changes": "the number of Cl", "about": "These values are gathered from the members' own records, and the series may have further members that aren't given here. A pair of members is compared in the methods that have both. The methods disagree on it if two put it in opposite orders, each by more than any stated margin, and it's otherwise too close to tell if one is within that margin. Signs are counted likewise. A percentage is null where the mean size is within the margin. Agreement between methods doesn't show that they're right.", "quantities": [{"quantity": "Al 2p3/2 binding energy from the clean face's vacuum level, in eV", "methods_and_checks": ["Plane-wave PAW DFT in VASP 6.6.1, as the difference of total energies with and without a core hole, corrected on a surface for the hole's periodic images. Each functional takes the same structure, which r²SCAN+rVV10 in our DFT code relaxed, mostly from a learned potential's proposal. Each element's binding energies are tied to one measured line, so the functionals' agreement on their size shows little, and it's their changes between members that test them. The runs have a frozen core, and on our test molecules r²SCAN's 2p shifts of Al, Si, P and S were on average 6 to 7% larger than all-electron PySCF's, by up to 0.6 eV, and some metals' were off by as large a share or more. A small shift whose initial- and final-state parts nearly cancel can be off by a larger one. A member with unlike atoms of an element gives the sort that its note names. Unless the quantity names an element, that atom can be of another element from one member to the next, as the one that binds comes first. Outside metals each face has its own zero, its vacuum level, so a change of binding energy between faces includes that of their potentials, and spectra wouldn't show it as it stands. Members can differ in their site and coverage, and their own records have the known errors."], "members": [{"member": "AlMe2Cl", "note": "2p3/2 of Al in C2H6Al, bonded to 2 C, and to 2 F of the surface; its own record has a doubt; its sort is unchecked against measurements", "r²SCAN": 81.49, "HSE06": 81.52, "PBEsol": 81.3}, {"member": "AlCl3", "note": "2p3/2 of Al in AlCl2, bonded to 2 Cl, and to 2 F of the surface; its own record has a doubt; its sort is unchecked against measurements", "r²SCAN": 82.58, "HSE06": 82.59, "PBEsol": 82.28}], "agreement": {"margin": 0.1, "all methods": {"on_each_member's_sign": {"agree": 2, "disagree": 0}, "on_each_pair's_order": {"agree": 1, "disagree": 0}}, "HSE06 against r²SCAN": {"on_each_member's_sign": {"agree": 2, "disagree": 0}, "on_each_pair's_order": {"agree": 1, "disagree": 0}, "mean_difference": 0.02, "mean_absolute_difference_as_percent_of_the_mean_size": 0.0, "mean_absolute_difference_in_changes_between_members_as_percent_of_their_mean_size": 1.8}, "PBEsol against r²SCAN": {"on_each_member's_sign": {"agree": 2, "disagree": 0}, "on_each_pair's_order": {"agree": 1, "disagree": 0}, "mean_difference": -0.245, "mean_absolute_difference_as_percent_of_the_mean_size": 0.3, "mean_absolute_difference_in_changes_between_members_as_percent_of_their_mean_size": 10.1}}}, {"quantity": "shift of the named atom's line from the free molecule's, in eV", "methods_and_checks": ["Plane-wave PAW DFT in VASP 6.6.1, as the difference of total energies with and without a core hole, corrected on a surface for the hole's periodic images. Each functional takes the same structure, which r²SCAN+rVV10 in our DFT code relaxed, mostly from a learned potential's proposal. Each element's binding energies are tied to one measured line, so the functionals' agreement on their size shows little, and it's their changes between members that test them. The runs have a frozen core, and on our test molecules r²SCAN's 2p shifts of Al, Si, P and S were on average 6 to 7% larger than all-electron PySCF's, by up to 0.6 eV, and some metals' were off by as large a share or more. A small shift whose initial- and final-state parts nearly cancel can be off by a larger one. A member with unlike atoms of an element gives the sort that its note names. Unless the quantity names an element, that atom can be of another element from one member to the next, as the one that binds comes first. Outside metals each face has its own zero, its vacuum level, so a change of binding energy between faces includes that of their potentials, and spectra wouldn't show it as it stands. Members can differ in their site and coverage, and their own records have the known errors."], "members": [{"member": "AlMe2Cl", "note": "2p3/2 of Al in C2H6Al, bonded to 2 C, and to 2 F of the surface; counted from free AlMe2Cl's Al bonded to 2 C and Cl; its own record has a doubt; its sort is unchecked against measurements", "r²SCAN": 1.04, "HSE06": 1.08, "PBEsol": 0.93}, {"member": "AlCl3", "note": "2p3/2 of Al in AlCl2, bonded to 2 Cl, and to 2 F of the surface; counted from free AlCl3's Al bonded to 3 Cl; its own record has a doubt; its sort is unchecked against measurements", "r²SCAN": -0.06, "HSE06": -0.05, "PBEsol": -0.13}], "agreement": {"margin": 0.1, "all methods": {"on_each_member's_sign": {"agree": 1, "disagree": 0, "too_close_to_tell": 1}, "on_each_pair's_order": {"agree": 1, "disagree": 0}}, "HSE06 against r²SCAN": {"on_each_member's_sign": {"agree": 1, "disagree": 0, "too_close_to_tell": 1}, "on_each_pair's_order": {"agree": 1, "disagree": 0}, "mean_difference": 0.025, "mean_absolute_difference_as_percent_of_the_mean_size": 4.5, "mean_absolute_difference_in_changes_between_members_as_percent_of_their_mean_size": 2.7}, "PBEsol against r²SCAN": {"on_each_member's_sign": {"agree": 1, "disagree": 0, "too_close_to_tell": 1}, "on_each_pair's_order": {"agree": 1, "disagree": 0}, "mean_difference": -0.09, "mean_absolute_difference_as_percent_of_the_mean_size": 16.4, "mean_absolute_difference_in_changes_between_members_as_percent_of_their_mean_size": 3.6}}}, {"quantity": "Cl 2p3/2 binding energy from the clean face's vacuum level, in eV", "methods_and_checks": ["Plane-wave PAW DFT in VASP 6.6.1, as the difference of total energies with and without a core hole, corrected on a surface for the hole's periodic images. Each functional takes the same structure, which r²SCAN+rVV10 in our DFT code relaxed, mostly from a learned potential's proposal. Each element's binding energies are tied to one measured line, so the functionals' agreement on their size shows little, and it's their changes between members that test them. The runs have a frozen core, and on our test molecules r²SCAN's 2p shifts of Al, Si, P and S were on average 6 to 7% larger than all-electron PySCF's, by up to 0.6 eV, and some metals' were off by as large a share or more. A small shift whose initial- and final-state parts nearly cancel can be off by a larger one. A member with unlike atoms of an element gives the sort that its note names. Unless the quantity names an element, that atom can be of another element from one member to the next, as the one that binds comes first. Outside metals each face has its own zero, its vacuum level, so a change of binding energy between faces includes that of their potentials, and spectra wouldn't show it as it stands. Members can differ in their site and coverage, and their own records have the known errors."], "members": [{"member": "AlMe2Cl", "note": "2p3/2 of Cl, bonded to Al of the surface; its own record has a doubt; its sort is unchecked against measurements", "r²SCAN": 204.63, "HSE06": 204.65, "PBEsol": 204.66}, {"member": "AlCl3", "note": "2p3/2 of Cl, bonded to Al of the surface; its own record has a doubt; its sort is unchecked against measurements", "r²SCAN": 204.55, "HSE06": 204.56, "PBEsol": 204.58}], "agreement": {"margin": 0.1, "all methods": {"on_each_member's_sign": {"agree": 2, "disagree": 0}, "on_each_pair's_order": {"agree": 0, "disagree": 0, "too_close_to_tell": 1}}, "HSE06 against r²SCAN": {"on_each_member's_sign": {"agree": 2, "disagree": 0}, "on_each_pair's_order": {"agree": 0, "disagree": 0, "too_close_to_tell": 1}, "mean_difference": 0.015, "mean_absolute_difference_as_percent_of_the_mean_size": 0.0, "mean_absolute_difference_in_changes_between_members_as_percent_of_their_mean_size": null}, "PBEsol against r²SCAN": {"on_each_member's_sign": {"agree": 2, "disagree": 0}, "on_each_pair's_order": {"agree": 0, "disagree": 0, "too_close_to_tell": 1}, "mean_difference": 0.03, "mean_absolute_difference_as_percent_of_the_mean_size": 0.0, "mean_absolute_difference_in_changes_between_members_as_percent_of_their_mean_size": null}}}, {"quantity": "shift from the substrate's own line, of a surface atom that the species has changed, in eV", "methods_and_checks": ["Plane-wave PAW DFT in VASP 6.6.1, as the difference of total energies with and without a core hole, corrected on a surface for the hole's periodic images. Each functional takes the same structure, which r²SCAN+rVV10 in our DFT code relaxed, mostly from a learned potential's proposal. Each element's binding energies are tied to one measured line, so the functionals' agreement on their size shows little, and it's their changes between members that test them. The runs have a frozen core, and on our test molecules r²SCAN's 2p shifts of Al, Si, P and S were on average 6 to 7% larger than all-electron PySCF's, by up to 0.6 eV, and some metals' were off by as large a share or more. A small shift whose initial- and final-state parts nearly cancel can be off by a larger one. A member with unlike atoms of an element gives the sort that its note names. Unless the quantity names an element, that atom can be of another element from one member to the next, as the one that binds comes first. Outside metals each face has its own zero, its vacuum level, so a change of binding energy between faces includes that of their potentials, and spectra wouldn't show it as it stands. Members can differ in their site and coverage, and their own records have the known errors."], "members": [{"member": "AlMe2Cl", "note": "2p3/2 of surface Al bonded to 3 N, and to C of the species; its own record has a doubt; its sort is unchecked against measurements. Its polar slab has a field that, by a PBEsol test of one ending, lowers the top's lines against the substrate's own by roughly 0.55 eV, which can be most of a shift.", "r²SCAN": 0.04, "HSE06": 0.05, "PBEsol": 0.03}, {"member": "AlCl3", "note": "2p3/2 of surface Al bonded to 3 N, and to Cl of the species; the mean of 1 at -0.13 and 1 at 0.34 in r²SCAN; its own record has a doubt; its sort is unchecked against measurements. Its polar slab has a field that, by a PBEsol test of one ending, lowers the top's lines against the substrate's own by roughly 0.55 eV, which can be most of a shift.", "r²SCAN": 0.11, "HSE06": 0.1, "PBEsol": 0.08}], "agreement": {"margin": 0.1, "all methods": {"on_each_member's_sign": {"agree": 0, "disagree": 0, "too_close_to_tell": 2}, "on_each_pair's_order": {"agree": 0, "disagree": 0, "too_close_to_tell": 1}}, "HSE06 against r²SCAN": {"on_each_member's_sign": {"agree": 0, "disagree": 0, "too_close_to_tell": 2}, "on_each_pair's_order": {"agree": 0, "disagree": 0, "too_close_to_tell": 1}, "mean_difference": 0.0, "mean_absolute_difference_as_percent_of_the_mean_size": null, "mean_absolute_difference_in_changes_between_members_as_percent_of_their_mean_size": null}, "PBEsol against r²SCAN": {"on_each_member's_sign": {"agree": 0, "disagree": 0, "too_close_to_tell": 2}, "on_each_pair's_order": {"agree": 0, "disagree": 0, "too_close_to_tell": 1}, "mean_difference": -0.02, "mean_absolute_difference_as_percent_of_the_mean_size": null, "mean_absolute_difference_in_changes_between_members_as_percent_of_their_mean_size": null}}}]}